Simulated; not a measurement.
{"material": "Ti₅Ge₃ on AlGaN₂(000-1)", "family": "contacts to nitride semiconductors", "design": {"semiconductor": "AlGaN2", "face": "(000-1)", "contact": "Ti5Ge3"}, "name": "Ti₅Ge₃ on AlGaN₂(000-1)", "semiconductor": "AlGaN2", "semiconductor_face": "(000-1)", "contact": "Ti5Ge3", "contact_structure": "Mn₅Si₃ type", "contact_space_group": "P6_3/mcm", "spin": "none, so any magnetic order is left out", "terminating_element": null, "segregated_element": null, "method": "Periodic cells of alternating semiconductor and contact, each with two interfaces and its own orientation of the contact, which takes the strain. The learned potential PET-MAD chose each cell's endings and arrangement. Our DFT code then relaxed all but the semiconductor's middle in r²SCAN (PAW, 480 eV). A barrier joins r²SCAN's Fermi level to the bulk's HSE06 band edges through the electrostatic potential in that middle, with spin–orbit coupling in the valence edge. It is the named face's, and the interface energy is the mean of that face's and the opposite one's. The interface energy is against the bulk semiconductor and the strained contact, whose strain energy is the learned potential's, at the chemical potentials given, which are in the middle of any range that is left free, and against the pure element for any added atoms. That with no reservoir has each cell at the potentials that favour it least, of those that the two crystals allow with the difference between the two mixed elements held as given. A relaxation has settled once its forces are under 0.12 eV/Å and the next step promises under 0.03 eV, or once they are under 0.35 eV/Å and two steps have gained under 0.03 eV.", "check_against_measurements": {"summary": "This method failed its comparison with measurements on such contacts. Against published electron barriers of 13 contacts on GaN and AlN, it was 1.16 eV off (root mean square), though studies of n-type and p-type layers differ by more than that among themselves. Within one study, the difference between two contacts was 1.00 eV off, which is worse than the 0.42 eV of predicting none. AlGaN₂, BN, most compounds and interface energies are unchecked. That comparison came before the search was made to favour stoichiometric faces, and a rerun of most of its cases was still worse than predicting none. The calculated gaps of GaN and AlN are 3.15 and 5.61 eV, against a measured 3.43 (Liu et al., MRS Proceedings) and 6.02 (Physical Review B 82, 075208, 2010). So these values are this method's, and aren't known to be a real contact's.", "properties": {}}, "notes": ["across this face the ordered alloy is a stack of pure planes, and each face is tried with only three of its four endings, so which parent compound's layer the contact meets, and a surplus of up to a plane, needn't be a preference", "on this polar face the barrier is rough, as the potential's slope in the semiconductor's middle is followed in a straight line to the face", "every interface is clean and at 0 K; the search lets the outer 3 to 4 Å of each crystal mix, which for a reactive metal can take up most or all of the contact, as that may be only 11 Å thick", "the search is short and can miss the lowest arrangement, and the barriers have no image lowering or band bending", "the k-mesh is shifted to leave out the zone's centre, so states at a band's very edge aren't sampled; a negative barrier means that the Fermi level lies in the band, and its size is rough", "VASP supplied the band edges' small steps from the k-mesh to the true extrema, and the spin–orbit shift", "the two mixed elements' chemical potentials differ as the energies of formation of AlN and GaN do, or as nearly as the contact allows", "in choosing the cells, any more or less N than a stoichiometric face has was priced at whichever end of the semiconductor's range of chemical potentials favours it least", "AlGaN₂ is an ordered crystal, which stands for the alloy with equal parts", "the search could add or remove outer atoms, so the element that meets the contact needn't be the one that usually ends this face"], "caution": "Some of these results are doubtful; see the notes after them.", "electron_barrier_eV": 1.71, "hole_barrier_eV": 2.47, "hse06_band_gap_eV": 4.18, "interface_energy_J_per_m2": 0.19, "interface_energy_with_no_reservoir_J_per_m2": 1.48, "values_are": "means over the cells", "cells_without_a_result": 0, "barrier_standard_error_eV": 0.27, "barrier_standard_error_is": "from the 0.27 eV by which such a contact's cells usually scatter", "chemical_potentials_against_the_elements_eV": {"Al": -2.6, "Ga": -0.65, "N": -0.65, "Ti": -0.61, "Ge": -1.01}, "cells": [{"contact_face": "(11-20)", "contact_strains_percent": [4.9, -3.8], "area_angstrom2": 68.5, "formula": "Al32Ga32Ge17N73Ti37", "electron_barrier_eV": 1.71, "hole_barrier_eV": 2.47, "interface_energy_J_per_m2": 0.19, "rough_electron_barrier_at_the_opposite_face_eV": 1.72, "k_mesh": [6, 2, 1], "largest_force_eV_per_angstrom": 0.177, "relaxation_settled": true, "thickest_mixed_layer_angstrom": 3.1, "contact_atoms": 54, "contact_atoms_over_3.6_angstrom_from_the_semiconductors": 26, "structure_from_the_learned_potential": {"lattice_angstrom": [[4.718, 2.724, 0.0], [-6.291, 10.896, 0.0], [-1.423, 6.014, 34.649]], "species": ["Ge", "Ge", "Ti", "Ti", "N", "Ge", "Ge", "Ti", "Ti", "N", "N", "Ti", "N", "Ti", "Ti", "Ti", "Ti", "Ti", "N", "N", "N", "N", "Ti", "N", "Ga", "Ga", "N", "Ga", "N", "Ga", "N", "N", "N", "Ga", "Ga", "N", "N", "Ga", "Ga", "Al", "Al", "Al", "Al", "Al", "Al", "Al", "Al", "N", "N", "N", "N", "N", "N", "N", "N", "Ga", "Ga", "Ga", "Ga", "Ga", "Ga", "Ga", "Ga", "N", "N", "N", "N", "N", "N", "N", "N", "Al", "Al", "Al", "Al", "Al", "Al", "Al", "Al", "N", "N", "N", "N", "N", "N", "N", "N", "Ga", "Ga", "Ga", "Ga", "Ga", "Ga", "Ga", "Ga", "N", "N", "N", "N", "N", "N", "N", "N", "Al", "Al", "Al", "Al", "Al", "Al", "Al", "Al", "N", "N", "N", "N", "N", "N", "N", "N", "Ga", "Ga", "Ga", "Ga", "Ga", "Ga", "Ga", "N", "N", "N", "N", "N", "Ga", "N", "N", "N", "Al", "Al", "Al", "Al", "Al", "Al", "Al", "N", "N", "N", "N", "Al", "N", "N", "N", "N", "Ti", "Ti", "Ti", "Ti", "N", "Ti", "Ti", "Ge", "Ge", "Ge", "Ti", "Ti", "Ge", "Ge", "Ge", "Ti", "Ti", "Ti", "Ti", "Ti", "Ti", "Ge", "Ti", "Ti", "Ge", "Ge", "Ti", "Ti", "Ge", "Ge", "Ti", "Ti", "Ge", "Ti", "Ti", "Ti", "Ti", "Ge", "Ti", "Ti"], "cartesian_positions_angstrom": [[-3.309, 11.979, -13.591], [0.467, 5.397, -13.322], [-3.795, 7.284, -13.026], [1.335, 3.018, -12.957], [-0.452, 1.898, -12.899], [-4.806, 9.757, -12.901], [-2.523, 4.882, -12.528], [-2.192, 9.928, -11.958], [-0.857, 7.59, -11.869], [-2.786, 8.087, -11.308], [2.4, 2.907, -11.328], [-1.986, 13.422, -11.454], [-0.246, 9.395, -11.287], [3.323, 5.061, -11.004], [-4.084, 11.703, -10.951], [0.007, 5.089, -10.754], [-3.04, 6.262, -10.428], [-4.734, 8.527, -10.647], [-2.111, 11.585, -10.49], [0.189, 1.298, -10.368], [-1.056, 6.501, -10.066], [1.68, 5.137, -9.815], [1.254, 2.874, -9.786], [1.518, 8.272, -8.388], [1.514, 6.288, -8.233], [-1.83, 11.809, -8.443], [-4.738, 8.332, -8.749], [-1.472, 6.542, -8.149], [1.452, 2.791, -7.46], [0.034, 9.395, -7.665], [-1.589, 13.544, -7.449], [-3.133, 10.871, -7.313], [-1.555, 8.272, -7.316], [-3.37, 8.971, -7.542], [-4.689, 11.713, -8.198], [3.032, 5.549, -7.226], [-0.057, 5.581, -7.294], [3.141, 3.714, -7.671], [-0.268, 3.812, -8.055], [0.055, 10.863, -5.35], [-3.118, 10.938, -5.41], [1.573, 8.174, -5.085], [-1.575, 8.174, -5.405], [3.134, 5.476, -5.361], [-0.007, 5.463, -5.43], [0.034, -0.046, -5.47], [1.522, 2.719, -5.476], [-1.531, 11.791, -4.842], [-4.726, 11.812, -4.881], [-0.009, 9.038, -4.784], [-3.11, 9.105, -4.814], [1.552, 6.364, -4.823], [-1.579, 6.362, -4.848], [3.141, 3.616, -4.932], [-0.008, 3.656, -4.842], [-1.573, 11.804, -2.846], [-4.718, 11.804, -2.846], [0.0, 9.08, -2.846], [-3.145, 9.08, -2.846], [1.573, 6.356, -2.846], [-1.573, 6.356, -2.846], [3.145, 3.632, -2.846], [0.0, 3.632, -2.846], [0.0, 10.896, -2.178], [-3.145, 10.896, -2.178], [1.573, 8.172, -2.178], [-1.573, 8.172, -2.178], [3.145, 5.448, -2.178], [0.0, 5.448, -2.178], [0.0, 0.0, -2.178], [1.573, 2.724, -2.178], [0.0, 10.896, -0.286], [-3.145, 10.896, -0.286], [1.573, 8.172, -0.286], [-1.573, 8.172, -0.286], [3.145, 5.448, -0.286], [0.0, 5.448, -0.286], [0.0, 0.0, -0.286], [1.573, 2.724, -0.286], [-1.573, 11.804, 0.286], [-4.718, 11.804, 0.286], [0.0, 9.08, 0.286], [-3.145, 9.08, 0.286], [1.573, 6.356, 0.286], [-1.573, 6.356, 0.286], [3.145, 3.632, 0.286], [0.0, 3.632, 0.286], [-1.573, 11.804, 2.252], [-4.718, 11.804, 2.252], [0.0, 9.08, 2.252], [-3.145, 9.08, 2.252], [1.573, 6.356, 2.252], [-1.573, 6.356, 2.252], [3.145, 3.632, 2.252], [0.0, 3.632, 2.252], [0.0, 10.896, 2.919], [-3.145, 10.896, 2.919], [1.573, 8.172, 2.919], [-1.573, 8.172, 2.919], [3.145, 5.448, 2.919], [0.0, 5.448, 2.919], [0.0, 0.0, 2.919], [1.573, 2.724, 2.919], [0.011, 10.88, 4.828], [-3.134, 10.88, 4.806], [1.563, 8.19, 4.828], [-1.562, 8.178, 4.833], [3.138, 5.457, 4.794], [-0.009, 5.466, 4.807], [0.005, -0.012, 4.794], [1.568, 2.72, 4.785], [-1.566, 11.794, 5.389], [-4.71, 11.795, 5.356], [-0.004, 9.079, 5.471], [-3.14, 9.07, 5.426], [1.568, 6.367, 5.386], [-1.579, 6.366, 5.424], [3.142, 3.629, 5.337], [-0.002, 3.643, 5.353], [3.126, 3.621, 7.254], [-0.002, 3.658, 7.28], [-4.697, 11.788, 7.283], [1.566, 6.392, 7.332], [-1.546, 11.785, 7.335], [-3.134, 9.046, 7.398], [-1.598, 6.384, 7.398], [3.159, 5.433, 7.913], [-0.008, 0.022, 7.922], [1.551, 2.711, 7.932], [0.003, 5.458, 8.008], [-3.134, 10.896, 8.012], [-0.006, 9.078, 7.507], [-3.116, 5.423, 8.115], [-4.726, 8.213, 8.117], [-1.597, 8.16, 8.183], [3.162, 5.367, 9.73], [4.649, 2.788, 9.741], [1.504, 2.679, 9.78], [-3.104, 10.879, 9.864], [0.004, 5.488, 9.86], [-3.132, 5.437, 10.049], [-4.719, 8.19, 10.051], [0.076, 9.124, 10.462], [3.014, 3.566, 10.405], [0.001, 3.635, 10.44], [-4.709, 11.797, 10.452], [-1.511, 8.211, 10.165], [1.678, 6.208, 10.508], [-1.644, 11.977, 10.524], [-1.506, 6.284, 10.687], [-3.178, 9.176, 10.697], [-3.026, 12.665, 12.031], [1.635, 4.664, 12.016], [-5.128, 10.83, 12.182], [-0.978, 3.72, 12.197], [-1.228, 8.369, 12.63], [-1.239, 6.502, 12.736], [-2.854, 9.285, 12.757], [3.906, 4.024, 13.125], [1.568, 7.046, 13.52], [-1.025, 11.437, 13.577], [0.117, 9.146, 13.79], [1.365, 2.593, 14.084], [-3.762, 11.297, 14.356], [0.093, 4.722, 14.338], [-2.122, 7.862, 15.014], [2.81, 5.231, 15.024], [-1.986, 13.401, 15.115], [0.203, 6.856, 15.828], [-4.291, 9.101, 15.806], [-2.104, 5.386, 15.748], [-1.869, 10.339, 15.891], [0.396, 9.322, 16.675], [1.862, 1.051, 16.798], [0.408, 3.751, 16.753], [2.285, 6.023, 17.358], [-1.585, 12.49, 17.471], [-2.025, 7.888, 17.734], [3.438, 3.779, 17.805], [-0.752, 5.731, 18.056], [-3.297, 10.011, 18.192], [1.159, 7.995, 18.716], [-0.492, 10.51, 18.862], [1.108, 2.389, 18.847], [-2.982, 12.16, 19.776], [-1.075, 3.606, 19.661], [-5.315, 10.786, 19.767], [1.309, 4.931, 19.538], [3.477, 3.81, 20.463], [-1.234, 6.641, 20.4], [-2.925, 9.06, 20.574]]}, "structure_relaxed_in_r2scan": {"lattice_angstrom": [[4.718, 2.724, 0.0], [-6.291, 10.896, 0.0], [-1.557, 6.257, 34.402]], "species": ["Ge", "Ge", "Ti", "Ti", "N", "Ge", "Ge", "Ti", "Ti", "N", "N", "Ti", "N", "Ti", "Ti", "Ti", "Ti", "Ti", "N", "N", "N", "N", "Ti", "N", "Ga", "Ga", "N", "Ga", "N", "Ga", "N", "N", "N", "Ga", "Ga", "N", "N", "Ga", "Ga", "Al", "Al", "Al", "Al", "Al", "Al", "Al", "Al", "N", "N", "N", "N", "N", "N", "N", "N", "Ga", "Ga", "Ga", "Ga", "Ga", "Ga", "Ga", "Ga", "N", "N", "N", "N", "N", "N", "N", "N", "Al", "Al", "Al", "Al", "Al", "Al", "Al", "Al", "N", "N", "N", "N", "N", "N", "N", "N", "Ga", "Ga", "Ga", "Ga", "Ga", "Ga", "Ga", "Ga", "N", "N", "N", "N", "N", "N", "N", "N", "Al", "Al", "Al", "Al", "Al", "Al", "Al", "Al", "N", "N", "N", "N", "N", "N", "N", "N", "Ga", "Ga", "Ga", "Ga", "Ga", "Ga", "Ga", "N", "N", "N", "N", "N", "Ga", "N", "N", "N", "Al", "Al", "Al", "Al", "Al", "Al", "Al", "N", "N", "N", "N", "Al", "N", "N", "N", "N", "Ti", "Ti", "Ti", "Ti", "N", "Ti", "Ti", "Ge", "Ge", "Ge", "Ti", "Ti", "Ge", "Ge", "Ge", "Ti", "Ti", "Ti", "Ti", "Ti", "Ti", "Ge", "Ti", "Ti", "Ge", "Ge", "Ti", "Ti", "Ge", "Ge", "Ti", "Ti", "Ge", "Ti", "Ti", "Ti", "Ti", "Ge", "Ti", "Ti"], "cartesian_positions_angstrom": [[-3.296, 11.693, -13.315], [0.508, 5.089, -13.169], [-3.78, 7.023, -12.913], [1.302, 2.673, -12.534], [-0.437, 1.607, -12.684], [-4.759, 9.473, -12.7], [-2.548, 4.64, -12.437], [-2.084, 9.674, -11.796], [-0.827, 7.331, -11.745], [-2.743, 7.85, -11.241], [2.646, 2.758, -11.068], [-1.78, 13.24, -11.17], [-0.211, 9.146, -11.212], [3.42, 4.767, -10.698], [-3.83, 11.468, -10.58], [0.091, 4.895, -10.558], [-3.028, 6.114, -10.363], [-4.574, 8.306, -10.42], [-1.797, 11.481, -10.117], [0.535, 1.18, -10.24], [-1.141, 6.182, -9.898], [1.72, 5.182, -9.69], [1.438, 2.828, -9.587], [1.628, 8.088, -7.426], [1.582, 6.179, -7.952], [-1.587, 11.755, -8.0], [-4.729, 8.211, -7.25], [-1.501, 6.425, -7.95], [1.504, 2.767, -7.35], [0.072, 9.171, -8.077], [-1.522, 13.572, -7.292], [-3.088, 10.878, -7.22], [-1.561, 8.249, -7.391], [-3.206, 9.125, -8.128], [-4.643, 11.741, -7.888], [3.126, 5.4, -7.137], [-0.024, 5.479, -7.193], [3.254, 3.656, -7.919], [-0.212, 3.714, -7.908], [0.007, 10.895, -5.376], [-3.126, 10.884, -5.353], [1.573, 8.154, -5.443], [-1.573, 8.201, -5.454], [3.142, 5.436, -5.299], [-0.014, 5.463, -5.335], [0.013, -0.022, -5.382], [1.557, 2.735, -5.415], [-1.563, 11.804, -4.788], [-4.717, 11.815, -4.826], [0.011, 9.065, -4.836], [-3.136, 9.073, -4.801], [1.569, 6.361, -4.789], [-1.599, 6.374, -4.834], [3.145, 3.602, -4.806], [0.003, 3.637, -4.787], [-1.573, 11.804, -2.846], [-4.718, 11.804, -2.846], [0.0, 9.08, -2.846], [-3.145, 9.08, -2.846], [1.573, 6.356, -2.846], [-1.573, 6.356, -2.846], [3.145, 3.632, -2.846], [0.0, 3.632, -2.846], [0.0, 10.896, -2.178], [-3.145, 10.896, -2.178], [1.573, 8.172, -2.178], [-1.573, 8.172, -2.178], [3.145, 5.448, -2.178], [0.0, 5.448, -2.178], [0.0, 0.0, -2.178], [1.573, 2.724, -2.178], [0.0, 10.896, -0.286], [-3.145, 10.896, -0.286], [1.573, 8.172, -0.286], [-1.573, 8.172, -0.286], [3.145, 5.448, -0.286], [0.0, 5.448, -0.286], [0.0, 0.0, -0.286], [1.573, 2.724, -0.286], [-1.573, 11.804, 0.286], [-4.718, 11.804, 0.286], [0.0, 9.08, 0.286], [-3.145, 9.08, 0.286], [1.573, 6.356, 0.286], [-1.573, 6.356, 0.286], [3.145, 3.632, 0.286], [0.0, 3.632, 0.286], [-1.573, 11.804, 2.252], [-4.718, 11.804, 2.252], [0.0, 9.08, 2.252], [-3.145, 9.08, 2.252], [1.573, 6.356, 2.252], [-1.573, 6.356, 2.252], [3.145, 3.632, 2.252], [0.0, 3.632, 2.252], [0.0, 10.896, 2.919], [-3.145, 10.896, 2.919], [1.573, 8.172, 2.919], [-1.573, 8.172, 2.919], [3.145, 5.448, 2.919], [0.0, 5.448, 2.919], [0.0, 0.0, 2.919], [1.573, 2.724, 2.919], [0.01, 10.877, 4.834], [-3.135, 10.881, 4.807], [1.562, 8.19, 4.834], [-1.562, 8.178, 4.836], [3.137, 5.456, 4.798], [-0.007, 5.464, 4.807], [0.003, -0.012, 4.797], [1.568, 2.721, 4.79], [-1.567, 11.796, 5.38], [-4.71, 11.796, 5.351], [-0.004, 9.078, 5.468], [-3.14, 9.075, 5.415], [1.569, 6.364, 5.379], [-1.574, 6.364, 5.414], [3.142, 3.629, 5.335], [-0.002, 3.643, 5.35], [3.122, 3.617, 7.263], [-0.006, 3.66, 7.286], [-4.698, 11.782, 7.288], [1.572, 6.384, 7.333], [-1.549, 11.789, 7.334], [-3.129, 9.052, 7.393], [-1.589, 6.386, 7.393], [3.16, 5.429, 7.904], [-0.009, 0.021, 7.91], [1.543, 2.705, 7.915], [0.009, 5.462, 8.004], [-3.129, 10.897, 8.007], [-0.004, 9.078, 7.534], [-3.103, 5.419, 8.083], [-4.723, 8.224, 8.084], [-1.603, 8.155, 8.171], [3.167, 5.354, 9.74], [4.645, 2.789, 9.748], [1.487, 2.672, 9.779], [-3.102, 10.892, 9.881], [0.02, 5.489, 9.878], [-3.126, 5.436, 10.026], [-4.719, 8.193, 10.027], [0.076, 9.123, 10.351], [3.004, 3.552, 10.346], [-0.011, 3.642, 10.439], [-4.716, 11.787, 10.446], [-1.52, 8.205, 10.184], [1.704, 6.226, 10.5], [-1.621, 11.981, 10.511], [-1.509, 6.261, 10.69], [-3.2, 9.182, 10.692], [-3.111, 12.695, 12.003], [1.597, 4.574, 11.988], [-5.142, 10.61, 12.102], [-1.222, 3.856, 12.101], [-1.185, 8.41, 12.538], [-1.228, 6.566, 12.743], [-2.808, 9.288, 12.752], [3.978, 4.087, 13.009], [1.397, 6.949, 13.527], [-1.178, 11.371, 13.58], [0.064, 9.132, 13.834], [1.407, 2.633, 14.029], [-3.848, 11.277, 14.315], [0.006, 4.676, 14.285], [-2.258, 7.801, 14.992], [2.769, 5.155, 14.956], [-2.055, 13.44, 15.034], [0.086, 6.835, 15.787], [-4.396, 9.107, 15.772], [-2.169, 5.303, 15.699], [-1.945, 10.277, 15.847], [0.361, 9.308, 16.636], [1.738, 1.003, 16.746], [0.246, 3.701, 16.694], [2.141, 5.946, 17.281], [-1.725, 12.453, 17.382], [-2.105, 7.866, 17.708], [3.34, 3.75, 17.734], [-0.857, 5.712, 18.025], [-3.374, 9.98, 18.153], [1.029, 7.917, 18.688], [-0.56, 10.497, 18.782], [0.984, 2.366, 18.755], [-3.088, 12.147, 19.688], [-1.21, 3.584, 19.578], [-5.43, 10.751, 19.663], [1.189, 4.907, 19.501], [3.37, 3.793, 20.373], [-1.407, 6.584, 20.374], [-2.972, 9.069, 20.564]]}}], "notes_on_the_results": {"notes": ["in cell 1 the two interfaces together hold much more N than the semiconductor's formula gives, as the search could add and remove atoms; a real contact with less N to draw on could have another barrier", "in its cell the two crystals have mixed, so the interface isn't abrupt: the barrier there is that of the mixed layer found, and not of the contact's own crystal and face, and the interface energy includes the heat of that reaction, as far as this thin cell and short search let it go", "the search could add or remove atoms at the chemical potentials given, as if from a reservoir, and the interface energy includes what that gained; had the two crystals been their only source, with pure elements left over or the alloy's proportions shifted, the same cells would give 1.48 J/m², or less if those elements reacted in turn"]}, "run_times": ["structure search with the learned potential PET-MAD (191 atoms): 800 s on 16 vCPUs (AMD EPYC).", "r²SCAN relaxation in our DFT code (191 atoms): 1,091 s on 16 vCPUs (AMD EPYC).", "r²SCAN single point in our DFT code (191 atoms): 1,326 s on 16 vCPUs (AMD EPYC)."]}